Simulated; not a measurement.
{"formula": "CsUTeO6", "space_group": "Imma", "property": "orbital make-up of the electronic states", "method": {"name": "r²SCAN, with Löwdin's projections of the states", "program": "our DFT code", "known_error": "In our tests on 61 crystals, our DFT code and VASP agreed within 0.05 eV on a centre and 1 point on a share nine times in ten, but another choice of orbitals often changes a share by 10 to 60% of itself, and typically moves a centre by 0.1 eV, or by 0.3 for an early metal's d and 0.7 for a metal's p."}, "notes": ["Our DFT code projects the states on free atoms' orbitals, made orthogonal by Löwdin's method, and our own script averages over energy, so counts and shares are approximate.", "A shell's centre is the mean energy of the middle 80% of its filled states, over all its element's atoms, and its marks are the means around their 10% and 90% points. Its count includes its share of the bonds, so a formally empty shell has one too.", "What a shell has below the lowest energy that is counted, as in the 2s bands of N, O and F, is left out, so its count can be short.", "Energies are from the valence-band top, and states are counted down to −12 eV, or −17 for Cs 5p and Te 5s. A shell may have gaps between its marks, so its centre is a mean and needn't be a level. Weight in a distant band can pull a mark far out, and the centre too.", "In reality the 5f states of U are much changed by spin–orbit coupling and by correlation, which are left out, so their figures are only a rough guide.", "The shares of the highest filled and the lowest empty state are means over any states that are degenerate with them. Those within 0.3 eV can differ, since a flatter band nearby can outweigh that state.", "The rest of the states lies in shells that aren't named, such as most elements' outer s, or in no orbital, as between the atoms. Most metals' empty p shells aren't projected on, so their neighbours' counts and shares take in part of that weight.", "The empty d shell of Cs isn't projected on, so the other atoms' shares take in part of that weight.", "The d shell of U is wide enough to take in part of the neighbours' states, so its weight in the filled states can be too high.", "These states are calculated without spin–orbit coupling, which would split Cs 5p and Te 5p.", "The remaining notes are on the crystal's structure and ground state.", "A partly filled 5f shell has several states in r²SCAN, and a calculation can end in one that is up to 0.1 eV per atom above the lowest, with another gap and another ranking of the magnetic orders.", "The ground state's moments on uranium are the spins alone, without the orbital moments that spin–orbit coupling brings. The real moments on uranium, and their order, may be quite different, or they may vanish.", "r²SCAN puts the filled 5f levels of uranium too high and the empty ones too low, so the real gap may be much wider than r²SCAN's, as it was by 1.5 to 2 eV in our tests of three dioxides.", "With spin–orbit coupling a gap in r²SCAN is usually too narrow, so it needn't be nearer the real one than the gap without.", "r²SCAN can choose the wrong magnetic order, or give one to a crystal that really has none."], "values": {"filled_shells": {"Cs 5p": {"electrons_per_atom": 6.0, "centre_eV": -8.12, "lower_mark_eV": -8.2, "upper_mark_eV": -7.8}, "U 6d": {"electrons_per_atom": 1.6, "centre_eV": -4.76, "lower_mark_eV": -7.5, "upper_mark_eV": -3.2}, "U 5f": {"electrons_per_atom": 2.6, "centre_eV": -2.07, "lower_mark_eV": -4.6, "upper_mark_eV": 0.0}, "Te 5s": {"electrons_per_atom": 0.6, "centre_eV": -10.96, "lower_mark_eV": -11.9, "upper_mark_eV": -8.2}, "Te 5p": {"electrons_per_atom": 1.2, "centre_eV": -7.01, "lower_mark_eV": -9.1, "upper_mark_eV": -5.0}, "O 2p": {"electrons_per_atom": 4.8, "centre_eV": -3.81, "lower_mark_eV": -6.8, "upper_mark_eV": -2.3}}, "shares_within_0.3_eV_of_the_valence_band_top_percent": {"U 5f": 99}, "shares_within_0.3_eV_of_the_conduction_band_bottom_percent": {"U 5f": 56, "O 2p": 17, "Te 5s": 16, "U 6d": 2, "the rest": 9}, "shares_of_the_highest_filled_state_percent": {"U 5f": 99}, "shares_of_the_lowest_empty_state_percent": {"U 5f": 62, "O 2p": 15, "Te 5s": 15, "the rest": 8}}, "structure": {"cell": {"a": 7.366, "b": 7.84, "c": 10.871}, "sites": [["Cs", "4e", 0, 0.25, 0.6167], ["U", "4a", 0, 0, 0], ["Te", "4c", 0.25, 0.25, 0.25], ["O", "4e", 0, 0.25, 0.3098], ["O", "4e", 0, 0.25, 0.9282], ["O", "16j", 0.2035, 0.0764, 0.1309]], "relaxed_in": "r²SCAN", "starting_structure": "a calculated one from the Alexandria database"}, "ground_state": {"method": "r²SCAN", "program": "our DFT code", "energy_above_hull_meV_per_atom": 0, "magnetic_order": "antiferromagnetic"}, "notes_on_the_results": {"notes": ["The highest energy at which Cs 5p holds most of the states is −7.89 eV, with no empty range between that and the next filled states."]}, "run_times": {"this_property": ["Our DFT code, r²SCAN single point with density of states (18 atoms, 5×5×5 k-mesh, 9×9×9 k-mesh for the density of states, spin-polarised): 3.3 min on 16 vCPUs (Intel Xeon)."]}}